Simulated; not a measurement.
{"formula": "Mg5SeS4", "space_group": "I4/mmm", "property": "point defect", "of": {"defect": "F on S's site", "site": ["S", "4e", 0, 0, 0.1018]}, "method": {"name": "r²SCAN supercell at one k-point, searched from several starting structures in PBEsol, corrected for its size, and set against HSE06's band edges", "program": "VASP 6.6.1, with our DFT code for the band edges and the permittivity, and pydefect 0.10.1 for the correction", "known_error": "Twenty donors' levels were 0.15 eV from measured ones on average, but the seven deeper than 0.1 eV were 0.4 off and the worst 1.4; formation energies were 0.5 eV off for Schottky and Frenkel pairs, nearly all in halides, and a like calculation of neutral oxygen vacancies was 0.8 eV off."}, "notes": ["Charges from +1 to −1 were calculated, in a supercell of 90 atoms whose images lie 11.2 Å apart. There, at one mean-value k-point, away from Γ, VASP relaxed twelve defect structures with PBEsol, and then, with r²SCAN, the best at each charge that the defect held. A relaxation stops, often at its first step in the second functional, once it is predicted to gain under 4 meV more in the first or 8 meV in the second, and that gain is counted. One that runs out of steps may have up to 50 meV left. The size correction (after Kumagai and Oba) uses a static permittivity of 15.5 to 15.9 by axis. Of two sites it is on the one that is lowest at a charge of +1, by 0.02 eV in PBEsol. Its other charges were started only there, and on another site its levels may differ.", "Aligned by the mean electrostatic potential, HSE06's valence-band top lies 0.40 eV below r²SCAN's, and its conduction-band bottom 0.07 eV below r²SCAN's, whose gap is 3.19 eV with the supercell's settings. Unless it is said below, a deep level stays put while those edges move, so its depth changes by that edge's shift.", "The remaining notes are on the crystal's structure and ground state.", "The gap in r²SCAN is typically 20 to 30% too narrow, by our tests."], "caution": "Some of these results are doubtful; see the notes after them.", "values": {"host_band_gap_eV": 3.51, "stable_charges": [1, 0], "transition_levels": [{"charges": "+1/0", "above_valence_band_eV": 3.42, "below_conduction_band_eV": 0.1}], "formation_energy_with_fermi_level_at_valence_band_top_eV": {"+1": -1.51, "0": 1.91, "-1": 5.49}, "formation_energy_with_fermi_level_in_mid_gap_eV": 0.25, "growth_for_these_energies": {"favours_the_defect": "most", "chemical_potentials_from_elements_at_0_K_eV": {"F": -5.75, "S": -3.35}, "in_equilibrium_with": ["the phases into which the crystal would decompose, in its place", "elemental Mg", "solid MgS from the Materials Project", "solid MgF₂ from the Materials Project"]}, "unpaired_electrons": {"+1": 0, "0": 1}}, "structure": {"cell": {"a": 3.722, "c": 26.274}, "sites": [["Mg", "2a", 0, 0, 0], ["Mg", "4e", 0, 0, 0.2003], ["Mg", "4e", 0, 0, 0.3964], ["Se", "2b", 0, 0, 0.5], ["S", "4e", 0, 0, 0.1018], ["S", "4e", 0, 0, 0.2989]], "relaxed_in": "r²SCAN", "starting_structure": "a calculated one from the Alexandria database"}, "ground_state": {"method": "r²SCAN", "program": "our DFT code", "energy_above_hull_meV_per_atom": 13, "magnetic_order": "none"}, "notes_on_the_results": {"notes": ["No negative state was found to be stable in the gap (though the crossing (0/−1) lies only 0.07 eV inside the conduction band).", "At a charge of +1, it has 5 Mg at 2.01 to 2.83 Å, where S had 6 Mg at 2.59 to 2.68 Å (of which 1 Mg is now 3.48 Å away), and lies 0.5 Å off the site. At a charge of 0, with one unpaired electron and 59% of the atoms' spin on three Mg, one F, one S and two Se, it has 3 Mg at 2.08 to 2.11 Å, where S had 6 Mg at 2.59 to 2.68 Å (of which 3 Mg are now 3.32 to 3.46 Å away), and lies 0.9 Å off the site.", "At a charge of −1 it or the atoms near it can rearrange, but the best such structure that was found misses being stable by 0.07 eV where it comes nearest: it has 3 Mg at 2.02 to 2.07 Å, where S had 6 Mg at 2.59 to 2.68 Å (of which 3 Mg are now 3.08 to 3.33 Å away), and lies 1.1 Å off the site.", "These energies put the crystal 13 meV per atom above its competing phases of other formulas, which is within the functional's error, so it is taken as level with them, which narrows the chemical potentials' range or fixes them.", "Not every starting structure settled in the search for a distortion that traps an electron at a charge of +1, so a lower state at a charge of 0 may have been missed.", "These further numbers aren't settled. At a charge of 0 the search for a trapped electron found one that is bound by 0.33 eV, but without the electron that structure relaxes in PBEsol to 0.10 eV below the counted one at +1. The distortion that traps the electron costs 1.16 eV, so that its light would peak at 2.03 eV.", "F₂ is taken as no richer than at 1000 K and 1 bar, and all else is at 0 K. With the Fermi level less than 1.51 eV above the valence-band top its energy is below zero, so it would form until it had pushed the Fermi level back.", "Only the nearest neighbours are listed, so longer bonds may be left out. HSE06 often makes so wide a gap too narrow, by a few tenths of an eV or, in the widest, by over 2 eV, so levels may lie further from one edge or both than is given, and one just inside the true gap may be missed. The edges' error also passes into the formation energies of charged states, and of those with a shallow or localised carrier."]}, "run_times": {"this_property": ["Our DFT code, r²SCAN single point (10 atoms, 49 k-points): 6 s on 4 vCPUs (AMD EPYC).", "Our DFT code, HSE06 single point with band energies (10 atoms, 25 k-points, bands at 4 k-points): 22 s on 16 vCPUs (AMD EPYC).", "Our DFT code, r²SCAN single point with band energies (10 atoms, 144 k-points, bands at 4 k-points): 6 s on 4 vCPUs (AMD EPYC).", "Our DFT code, r²SCAN DFPT Γ-point phonons, permittivity and Born charges with their ground state (10 atoms, 49 k-points, further k-points of its own for the field's response): 23 s on 16 vCPUs (Intel Xeon).", "pydefect, finite-size charge corrections, 19 runs: 2 to 4 s each on 4 vCPUs (AMD EPYC), summing to 57 s.", "Its runs, timed or not, include those on the perfect crystal, and any on an element, but not those behind its hull of competing phases."]}}